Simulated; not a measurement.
{"subject": "Diffusion of one Cu adatom on Ru(0001) with Mg in a quarter of its top layer", "series": ["Adatoms on Ru(0001) with Mg in a quarter of its top layer, in which the adatom changes", "Cu adatoms on Ru(0001), with a solute in a quarter of its top layer, in which the solute changes"], "substrate": "The cell has Mg₄Ru₆₀ and one adatom, in 10.76 × 10.76 Å at 60°, and is 21.9 Å high. It was cut from the hcp crystal (a = 2.691 Å in PBEsol, and r²SCAN+rVV10's c/a of 1.577), with close-packed rows along x, and its lowest 32 atoms are held. The added element's arrangement is a chosen model, p(2×2), and wasn't compared with others, such as mixed, clustered or misfitted ones. The clean slab was relaxed in each semilocal method, also from one random shake, which found nothing lower by over 0.02 eV. No other reconstruction was tried, whatever the real face does.", "method": {"PBEsol": "Plane-wave PAW in the DFT code, with a cutoff of 420 eV (the middle of a smooth one), 3 × 3 k-points centred on Γ, Gaussian smearing of 0.15 eV extrapolated to zero, and a dipole correction. Sites and saddles were run without spin, unless a test of each found a lower magnetic state. Each site and saddle is converged to 0.03 eV/Å on DFT's own forces, and each saddle's DFT curvature along its path is negative or nearly zero, unless a doubt says otherwise. Forces had an SCF tolerance of 1e-6 eV an atom, which is looser than the default. Each energy had the default, and the program's search for lower electronic states. In a magnetic slab that search keeps the order of the slab's moments.", "r²SCAN+rVV10": "Converged in the same way at its own lattice constant (+0.2%), with a cutoff of 450 eV. Its points began at PBEsol's, and it had no search of its own for other sites or paths.", "RPBE": "Converged in the same way at its own lattice constant (+1.6%), with a cutoff of 420 eV. Its points began at PBEsol's, and it had no search of its own for other sites or paths.", "search": "The learned potential PET-MAD-S v1.6.0, corrected to this case's 38 PBEsol points, proposed the structures. From 16 unlike places it found 2 sites and traced 3 paths between sites, and 5 exchanges with one surface atom, of which DFT followed the lowest if it came within about 0.6 eV of the hops. Every energy here is DFT's, but which sites a saddle joins, and the stability of each point in other directions, rest on that corrected potential. An exchange that DFT didn't follow can still end far below the adatom's lowest site.", "left_out": "The energies have no zero-point or thermal part, and no spin–orbit coupling. The cell is neutral, and the surface has no defects but those named."}, "known_errors": ["No measurement on a strained, capped, alloyed or partly covered metal was compared. Against 87 measured barriers on flat faces, mostly of metals, r²SCAN+rVV10's median error is 26% (0.08 eV), more often too high than too low, which misses our mark of 20%. Between cases that share an adatom or a substrate and differ by over 0.1 eV, it has the right order in 169 of 186 pairs, with a mean error of 47% of the mean difference. The measurements have errors too, and those of different laboratories sometimes differ severalfold. On the 67 that all three have, the median errors are 25% in r²SCAN+rVV10, 26% in PBEsol and 19% in RPBE.", "Against 26 measured adsorption energies of metal atoms, nearly all on metals, r²SCAN+rVV10's median error is 26% (0.53 eV; always guessing the measured median gives 15%), and it binds too strongly in 21. That misses our mark of 10%.", "A harder search from other starts, begun on another potential, was made for 24 random cases of this sort. It changed none of 31 barriers by over 0.03 eV, and 2 more had a value in only one of the searches. Rearranged structures are only met by chance, and it met one over 0.1 eV below the usual search's lowest in 1 of those cases. In one its lowest site was 1.6 eV (20%) higher.", "In 15 random cases on flat metals, two more layers with a finer k-mesh and more vacuum changed barriers by a mean of 0.01 eV (2% of their mean size) and at most 0.03 eV, and adsorption energies by a mean of 0.04 eV (1% or less of their mean size) and at most 0.14 eV. In 1 case the larger cell gave no barrier. In one more the two cells' lowest sites were unlike structures, 2.8 eV apart.", "In 11 random cases on flat metals, a wider cell changed barriers by a mean of 0.01 eV (3% of their mean size) and at most 0.07 eV, and adsorption energies by a mean of 0.04 eV (1% of their mean size) and at most 0.11 eV. In one more the two cells' lowest sites were unlike structures, 1.1 eV apart."], "meanings": "An adsorption energy is from the clean slab and the free atom, and is negative where the atom binds. A barrier for hopping is the highest saddle on the lowest route that was found from the adatom's lowest site to a copy of it, less that site's energy. A structure counts as rearranged, and not as a site, if an atom of the slab has left its place, or if the adatom lies over 2 Å below where it would touch the slab from above (by covalent radii).", "doubts": ["Some of these results are doubtful; see the notes after them."], "energies_eV": {"barrier for hopping, in the easiest direction": {"PBEsol": 0.68, "r²SCAN+rVV10": 0.661, "RPBE": 0.546}, "adsorption energy": {"PBEsol": -3.765, "r²SCAN+rVV10": -3.778, "RPBE": -2.953}}, "agreement_between_methods": ["The barrier for hopping spans 0.134 eV among these 3 methods, or 21% of their mean size.", "The adsorption energy spans 0.825 eV among these 3 methods, or 24% of their mean size.", "They agree on the sign of each energy that more than one of them gives."], "rates_per_second": {"about": "At 25, 100, 250 and 400 °C, for crossing one copy of that saddle from the site that its barrier counts from, by transition-state theory with no tunnelling or recrossing. Every method takes PBEsol's prefactors, which treat the adatom alone, on a held slab, as a quantum harmonic oscillator. The prefactors haven't been checked against measurements, and an error of 0.1 eV in a barrier changes a rate 49-fold at 25 °C and 5.6-fold at 400 °C.", "hopping, in the easiest direction": {"prefactor": "3.0e12, 3.0e12, 2.9e12, 2.9e12 (from vibrations of 2.4, 2.8 and 5.7 THz at the site, and 2.2 and 6.1 THz across the saddle)", "PBEsol": "9.5e0, 1.9e3, 8.3e5, 2.4e7", "r²SCAN+rVV10": "2.0e1, 3.5e3, 1.3e6, 3.3e7", "RPBE": "1.7e3, 1.2e5, 1.6e7, 2.4e8", "fastest_over_slowest": "1.8e2, 65, 20, 10"}}, "routes_in_PBEsol": {"barrier for hopping, in the easiest direction": "Routes of this height span the whole plane. On the corrected potential one of them has 2 moves, of 3.1 and 3.1 Å, and advances by (5.4, 0.0) Å."}, "sites_and_saddles_in_PBEsol": {"lowest site": {"place": "an fcc hollow (above no atom of the second layer)", "nearest_neighbours_A": "2 Ru at 2.50, 1 Ru at 2.53", "height_over_the_clean_slab's_outermost_atom_A": 1.32, "most_displaced_atom_of_the_slab": "Ru, by 0.06 Å", "adatom's_Bader_charge_e": -0.12, "adatom's_Hirshfeld_moment_muB": 0.0, "change_in_the_work_function_eV": -0.2, "atoms_around_the_adatom_A": "Cu 0.00 0.00 0.00; Ru -1.46 0.66 -1.92; Ru 1.46 0.66 -1.92; Ru 0.00 -1.61 -1.95; Mg 0.00 2.90 -1.27; Mg 2.67 -1.73 -1.28; Mg -2.67 -1.73 -1.27"}, "saddle of the hop": {"energy_over_the_lowest_site_eV": 0.68, "place": "0.6 Å from the site atop an atom", "nearest_neighbours_A": "1 Ru at 2.32, 1 Mg at 2.65", "height_over_the_clean_slab's_outermost_atom_A": 1.53, "most_displaced_atom_of_the_slab": "Mg, by 0.11 Å", "adatom's_Bader_charge_e": -0.17, "adatom's_Hirshfeld_moment_muB": 0.0, "change_in_the_work_function_eV": -0.25, "adatom's_rough_share_of_the_motion_along_the_path": 0.97, "atoms_around_the_adatom_A": "Cu 0.00 0.00 0.00; Ru 0.38 0.54 -2.22; Mg -1.06 -1.84 -1.58; Ru -2.24 0.60 -2.12; Ru 1.63 -1.70 -2.14; Mg 1.64 2.84 -1.48; Ru -1.03 2.98 -2.17; Ru 3.14 0.62 -2.15"}, "other site 1": {"energy_over_the_lowest_site_eV": 0.015, "place": "an hcp hollow (above an atom of the second layer)", "nearest_neighbours_A": "1 Ru at 2.48, 1 Ru at 2.49, 1 Ru at 2.50", "height_over_the_clean_slab's_outermost_atom_A": 1.26, "most_displaced_atom_of_the_slab": "Ru, by 0.07 Å", "adatom's_Bader_charge_e": -0.12, "adatom's_Hirshfeld_moment_muB": 0.0, "change_in_the_work_function_eV": -0.19, "atoms_around_the_adatom_A": "Cu 0.00 0.00 0.00; Ru 0.00 1.61 -1.89; Ru 1.35 -0.92 -1.88; Ru -1.36 -0.92 -1.88; Mg 2.67 1.38 -1.21; Mg -2.68 1.38 -1.22; Mg 0.00 -3.25 -1.24; Ru 0.00 -0.06 -3.92"}}, "clean_surface": {"work_function_eV": {"PBEsol": 4.54, "r²SCAN+rVV10": 4.56, "RPBE": 4.31}, "largest_Hirshfeld_moment_of_an_atom_muB": {"PBEsol": 0.0, "r²SCAN+rVV10": 0.32, "RPBE": 0.0}}, "free_atom": {"moment_muB": {"PBEsol": 1.0, "r²SCAN+rVV10": 1.0, "RPBE": 1.0}}, "notes_on_the_results": {"doubts": ["The clean slab is magnetic in r²SCAN+rVV10 (up to 0.32 μB on an atom), but not in PBEsol and RPBE. That magnetism may be an error of the functional, which its values then carry."]}, "run_times": ["r²SCAN+rVV10 relaxation of a bulk metal in the DFT code (2 atoms): 12 s on 8 vCPUs (AMD EPYC).", "r²SCAN+rVV10 relaxation of a clean slab (64 atoms): 2,083 s on 16 vCPUs (AMD EPYC).", "PBEsol relaxation of a bulk metal in the DFT code (2 atoms): 8 s on 8 vCPUs (AMD EPYC).", "PBEsol relaxation of a clean slab, 2 runs (64 atoms): 71 to 288 s each on 16 vCPUs (AMD EPYC).", "search for sites and paths on the learned potential PET-MAD-S v1.6.0 (65 atoms): 233 s on 8 vCPUs (AMD EPYC).", "PBEsol single points that steer the search in the DFT code, 5 runs (65 atoms): 34 to 192 s each on 16 vCPUs (AMD EPYC, Intel Xeon, Intel Xeon 6975P-C).", "search for sites and paths on the learned potential PET-MAD-S v1.6.0, corrected to the DFT points so far, 5 runs (65 atoms): 308 to 668 s each on 8 vCPUs (AMD EPYC).", "PBEsol points that settle a minimum, and its search for lower states, in the DFT code, 3 runs (65 atoms): 395 to 634 s each on 16 vCPUs (Intel Xeon).", "PBEsol points that settle a saddle, and its search for lower states, in the DFT code, 4 runs (65 atoms): 296 to 390 s each on 16 vCPUs (AMD EPYC, AMD EPYC 9755, Intel Xeon, Intel Xeon 6975P-C).", "PBEsol single point of a clean slab, with the search for lower states, in the DFT code (64 atoms): 282 s on 16 vCPUs (AMD EPYC).", "PBEsol states of a free atom in the DFT code (1 atoms): 11 s on 8 vCPUs (AMD EPYC).", "PBEsol single points for the adatom's vibrations in the DFT code, 3 runs (65 atoms): 169 to 286 s each on 16 vCPUs (AMD EPYC 9755, Intel Xeon).", "r²SCAN+rVV10 single point of a clean slab, with the search for lower states, in the DFT code (64 atoms): 1,184 s on 16 vCPUs (AMD EPYC).", "r²SCAN+rVV10 states of a free atom in the DFT code (1 atoms): 31 s on 8 vCPUs (AMD EPYC).", "r²SCAN+rVV10 points that settle a minimum, and its search for lower states, in the DFT code, 2 runs (65 atoms): 1,154 to 1,936 s each on 16 vCPUs (AMD EPYC 9755, Intel Xeon Platinum 8488C).", "r²SCAN+rVV10 points that settle a saddle, and its search for lower states, in the DFT code, 2 runs (65 atoms): 1,751 to 3,221 s each on 16 vCPUs (AMD EPYC, Intel Xeon).", "RPBE relaxation of a bulk metal in the DFT code (2 atoms): 8 s on 8 vCPUs (AMD EPYC).", "RPBE relaxation of a clean slab, 2 runs (64 atoms): 82 to 372 s each on 16 vCPUs (AMD EPYC, Intel Xeon).", "RPBE single point of a clean slab, with the search for lower states, in the DFT code (64 atoms): 280 s on 16 vCPUs (AMD EPYC).", "RPBE states of a free atom in the DFT code (1 atoms): 11 s on 8 vCPUs (AMD EPYC).", "RPBE points that settle a minimum, and its search for lower states, in the DFT code, 2 runs (65 atoms): 315 to 568 s each on 16 vCPUs (Intel Xeon).", "RPBE points that settle a saddle, and its search for lower states, in the DFT code, 2 runs (65 atoms): 318 to 348 s each on 16 vCPUs (AMD EPYC, Intel Xeon)."]}